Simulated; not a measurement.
{"formula": "SrAgSF", "space_group": "P4/nmm", "property": "self-trapping of a carrier as a small polaron", "of": {"carrier": "electron"}, "method": {"name": "r²SCAN supercell at one k-point, searched from several distortions in PBEsol, with the carrier's self-interaction avoided by taking its energy from an orbital of the distorted, neutral cell and its forces from a run with a twentieth of it", "program": "VASP 6.6.1, with our DFT code for the permittivities", "known_error": "In 34 cases in oxides and halides, of which only three were free holes, it agreed with measurement on whether a carrier traps itself."}, "notes": ["A starting distortion around a single atom was calculated for Ag, and for no other element.", "The remaining notes are on the crystal's structure and ground state.", "r²SCAN puts Cu's and Ag's filled d levels too high, so such a compound's gap is typically 0.6 to 1.1 eV too narrow, and can close."], "caution": "Some of these results are doubtful; see the notes after them.", "structure": {"origin_choice": 2, "cell": {"a": 4.066, "c": 9.117}, "sites": [["Ag", "2a", 0.75, 0.25, 0], ["Sr", "2c", 0.25, 0.25, 0.345], ["S", "2c", 0.25, 0.25, 0.8067], ["F", "2b", 0.75, 0.25, 0.5]], "relaxed_in": "r²SCAN", "starting_structure": "a calculated one from the Materials Project"}, "values": {"trapping_energy_eV": 0.0}, "ground_state": {"method": "r²SCAN", "program": "our DFT code", "energy_above_hull_meV_per_atom": 0, "magnetic_order": "none"}, "notes_on_the_results": {"notes": ["The perfect crystal gains by a distortion that a defect or a carrier set off in another calculation, so it is probably unstable at 0 K, and these numbers are for the undistorted form.", "The supercell has 64 atoms, and its images lie 11.5 Å apart. In that cell, at one mean-value k-point, away from Γ, VASP relaxed two starting distortions with PBEsol, in which none bound the electron, and then the likeliest of them with r²SCAN. In r²SCAN, at that k-point, the undistorted cell's lowest empty orbital is 54% on S, 33% on Ag and 10% on Sr, counting only what lies within spheres about the atoms, which would miss much of it if it is s-like.", "No self-trapped electron was found. From the likeliest starting structure it spread too far to count as localised in both functionals, even when the forces that it exerts on the atoms were artificially increased. So the trapping energy is given as 0. A large polaron, wider than the cell, isn't ruled out.", "Another form of this crystal is 3 meV per atom lower, so this one may be unstable to a distortion that this supercell can't hold."]}, "run_times": {"this_property": ["Our DFT code, r²SCAN single point (8 atoms, 64 k-points): 5 s on 4 vCPUs (AMD EPYC).", "Our DFT code, r²SCAN DFPT Γ-point phonons, permittivity and Born charges with their ground state (8 atoms, 100 k-points, further k-points of its own for the field's response): 27 s on 16 vCPUs (AMD EPYC).", "Our DFT code, r²SCAN DFPT Γ-point phonons with their ground state (8 atoms, 384 k-points): 41 s on 16 vCPUs (AMD EPYC).", "pydefect, finite-size charge corrections: 3 s on 4 vCPUs (AMD EPYC)."]}}